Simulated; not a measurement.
{"material": "BeAu on AlGaN₂(000-1)", "family": "contacts to nitride semiconductors", "design": {"semiconductor": "AlGaN2", "face": "(000-1)", "contact": "BeAu"}, "name": "BeAu on AlGaN₂(000-1)", "semiconductor": "AlGaN2", "semiconductor_face": "(000-1)", "contact": "BeAu", "contact_structure": "relaxed from COD 1510595", "contact_space_group": "P2_13", "spin": "none, so any magnetic order is left out", "terminating_element": null, "segregated_element": null, "method": "Periodic cells of alternating semiconductor and contact, each with two interfaces and its own orientation of the contact, which takes the strain. The learned potential PET-MAD chose each cell's endings and arrangement. Our DFT code then relaxed all but the semiconductor's middle in r²SCAN (PAW, 480 eV). A barrier joins r²SCAN's Fermi level to the bulk's HSE06 band edges through the electrostatic potential in that middle, with spin–orbit coupling in the valence edge. It is the named face's, and the interface energy is the mean of that face's and the opposite one's. The interface energy is against the bulk semiconductor and the strained contact, whose strain energy is the learned potential's, at the chemical potentials given, which are in the middle of any range that is left free, and against the pure element for any added atoms. That with no reservoir has each cell at the potentials that favour it least, of those that the two crystals allow with the difference between the two mixed elements held as given. A relaxation has settled once its forces are under 0.12 eV/Å and the next step promises under 0.03 eV, or once they are under 0.35 eV/Å and two steps have gained under 0.03 eV.", "check_against_measurements": {"summary": "This method failed its comparison with measurements on such contacts. Against published electron barriers of 13 contacts on GaN and AlN, it was 1.16 eV off (root mean square), though studies of n-type and p-type layers differ by more than that among themselves. Within one study, the difference between two contacts was 1.00 eV off, which is worse than the 0.42 eV of predicting none. AlGaN₂, BN, most compounds and interface energies are unchecked. That comparison came before the search was made to favour stoichiometric faces, and a rerun of most of its cases was still worse than predicting none. The calculated gaps of GaN and AlN are 3.15 and 5.61 eV, against a measured 3.43 (Liu et al., MRS Proceedings) and 6.02 (Physical Review B 82, 075208, 2010). So these values are this method's, and aren't known to be a real contact's.", "properties": {}}, "notes": ["across this face the ordered alloy is a stack of pure planes, and each face is tried with only three of its four endings, so which parent compound's layer the contact meets, and a surplus of up to a plane, needn't be a preference", "on this polar face the barrier is rough, as the potential's slope in the semiconductor's middle is followed in a straight line to the face", "every interface is clean and at 0 K; the search lets the outer 3 to 4 Å of each crystal mix, which for a reactive metal can take up most or all of the contact, as that may be only 11 Å thick", "the search is short and can miss the lowest arrangement, and the barriers have no image lowering or band bending", "the k-mesh is shifted to leave out the zone's centre, so states at a band's very edge aren't sampled; a negative barrier means that the Fermi level lies in the band, and its size is rough", "VASP supplied the band edges' small steps from the k-mesh to the true extrema, and the spin–orbit shift", "the two mixed elements' chemical potentials differ as the energies of formation of AlN and GaN do, or as nearly as the contact allows", "in choosing the cells, any more or less N than a stoichiometric face has was priced at whichever end of the semiconductor's range of chemical potentials favours it least", "AlGaN₂ is an ordered crystal, which stands for the alloy with equal parts", "the search could add or remove outer atoms, so the element that meets the contact needn't be the one that usually ends this face"], "caution": "Some of these results are doubtful; see the notes after them.", "electron_barrier_eV": 2.04, "hole_barrier_eV": 2.14, "hse06_band_gap_eV": 4.18, "interface_energy_J_per_m2": -0.48, "interface_energy_with_no_reservoir_J_per_m2": 0.11, "values_are": "means over the cells", "cells_without_a_result": 0, "barrier_standard_error_eV": 0.19, "barrier_standard_error_is": "from the 0.27 eV by which such a contact's cells usually scatter", "chemical_potentials_against_the_elements_eV": {"Al": -2.6, "Ga": -0.65, "N": -0.65, "Be": -0.13, "Au": -0.13}, "cells": [{"contact_face": "(111)", "contact_strains_percent": [-5.1, -5.1], "area_angstrom2": 34.3, "formula": "Al16Au16Be20Ga16N35", "electron_barrier_eV": 1.96, "hole_barrier_eV": 2.22, "interface_energy_J_per_m2": -0.62, "rough_electron_barrier_at_the_opposite_face_eV": 1.42, "k_mesh": [6, 6, 1], "largest_force_eV_per_angstrom": 0.036, "relaxation_settled": true, "thickest_mixed_layer_angstrom": 0.0, "contact_atoms": 36, "contact_atoms_over_3.6_angstrom_from_the_semiconductors": 21, "structure_from_the_learned_potential": {"lattice_angstrom": [[6.291, 0.0, 0.0], [3.145, 5.448, 0.0], [-0.062, 1.761, 34.844]], "species": ["Be", "Be", "Be", "Au", "Au", "Au", "Au", "Be", "Be", "Be", "Be", "Be", "N", "N", "N", "Ga", "Ga", "Ga", "Ga", "N", "N", "N", "N", "Al", "Al", "Al", "Al", "N", "N", "N", "N", "Ga", "Ga", "Ga", "Ga", "N", "N", "N", "N", "Al", "Al", "Al", "Al", "N", "N", "N", "N", "Ga", "Ga", "Ga", "Ga", "N", "N", "N", "N", "Al", "Al", "Al", "Al", "N", "N", "N", "N", "Ga", "Ga", "Ga", "Ga", "N", "N", "N", "N", "Al", "Al", "Al", "Al", "N", "N", "N", "N", "Be", "Be", "Be", "Be", "Au", "Au", "Au", "Au", "Be", "Be", "Be", "Au", "Au", "Au", "Be", "Au", "Be", "Be", "Be", "Au", "Au", "Au", "Be", "Au"], "cartesian_positions_angstrom": [[8.929, 5.059, -13.584], [2.328, 2.442, -13.527], [4.71, 3.438, -13.539], [7.048, 3.974, -12.695], [1.591, 0.174, -12.676], [4.203, 1.367, -12.597], [3.158, 3.656, -11.206], [7.454, 4.851, -10.406], [5.153, 4.86, -10.382], [4.994, 2.472, -10.286], [7.606, 2.482, -10.283], [6.311, 0.346, -10.222], [6.286, 3.634, -9.889], [4.842, 0.882, -9.878], [1.476, 0.906, -9.861], [4.717, 0.899, -7.92], [1.578, 0.907, -7.91], [6.289, 3.645, -7.885], [3.147, 3.634, -7.994], [4.703, 2.728, -7.301], [7.878, 2.736, -7.296], [3.147, 0.009, -7.271], [6.293, -0.024, -7.279], [0.001, -0.008, -5.372], [7.871, 2.727, -5.374], [6.293, 5.452, -5.366], [4.712, 2.725, -5.376], [4.722, 0.909, -4.821], [6.29, 3.63, -4.828], [1.57, 0.91, -4.822], [3.146, 3.629, -4.813], [4.718, 0.908, -2.846], [6.291, 3.632, -2.846], [1.573, 0.908, -2.846], [3.145, 3.632, -2.846], [0.0, 0.0, -2.178], [7.864, 2.724, -2.178], [6.291, 5.448, -2.178], [4.718, 2.724, -2.178], [0.0, 0.0, -0.286], [7.864, 2.724, -0.286], [6.291, 5.448, -0.286], [4.718, 2.724, -0.286], [4.718, 0.908, 0.286], [6.291, 3.632, 0.286], [1.573, 0.908, 0.286], [3.145, 3.632, 0.286], [4.718, 0.908, 2.252], [6.291, 3.632, 2.252], [1.573, 0.908, 2.252], [3.145, 3.632, 2.252], [0.0, 0.0, 2.919], [7.864, 2.724, 2.919], [6.291, 5.448, 2.919], [4.718, 2.724, 2.919], [0.001, 0.001, 4.807], [7.864, 2.724, 4.806], [6.292, 5.449, 4.806], [4.719, 2.725, 4.806], [4.719, 0.909, 5.392], [6.291, 3.632, 5.394], [1.574, 0.908, 5.392], [3.145, 3.632, 5.392], [1.576, 0.908, 7.344], [3.143, 3.632, 7.344], [4.718, 0.914, 7.344], [6.291, 3.634, 7.348], [-0.0, 0.002, 8.02], [1.571, 2.722, 8.029], [3.149, 0.003, 8.029], [4.715, 2.729, 8.029], [0.001, 0.003, 9.892], [1.569, 2.717, 9.91], [3.157, 0.004, 9.91], [4.714, 2.736, 9.91], [3.132, 3.635, 10.499], [4.726, 0.922, 10.5], [1.579, 0.897, 10.498], [6.292, 3.635, 10.487], [3.076, 3.726, 12.102], [4.835, 0.922, 12.104], [1.529, 0.804, 12.102], [6.295, 3.637, 12.091], [4.697, 4.468, 13.606], [6.368, 1.838, 13.605], [7.817, 4.597, 13.614], [3.144, 1.812, 13.667], [2.6, 3.274, 15.576], [4.708, 1.528, 15.561], [2.168, 0.571, 15.579], [7.336, 4.859, 16.401], [4.709, 3.868, 16.384], [6.872, 2.084, 16.385], [3.166, 5.418, 17.144], [3.158, 1.795, 17.539], [5.739, 4.976, 18.387], [7.778, 3.395, 18.395], [5.386, 2.428, 18.393], [1.011, 1.227, 19.281], [4.709, 0.206, 19.288], [3.746, 3.923, 19.304], [3.16, 1.798, 20.274], [6.306, 3.596, 20.458]]}, "structure_relaxed_in_r2scan": {"lattice_angstrom": [[6.291, 0.0, 0.0], [3.145, 5.448, 0.0], [-0.133, 1.794, 34.878]], "species": ["Be", "Be", "Be", "Au", "Au", "Au", "Au", "Be", "Be", "Be", "Be", "Be", "N", "N", "N", "Ga", "Ga", "Ga", "Ga", "N", "N", "N", "N", "Al", "Al", "Al", "Al", "N", "N", "N", "N", "Ga", "Ga", "Ga", "Ga", "N", "N", "N", "N", "Al", "Al", "Al", "Al", "N", "N", "N", "N", "Ga", "Ga", "Ga", "Ga", "N", "N", "N", "N", "Al", "Al", "Al", "Al", "N", "N", "N", "N", "Ga", "Ga", "Ga", "Ga", "N", "N", "N", "N", "Al", "Al", "Al", "Al", "N", "N", "N", "N", "Be", "Be", "Be", "Be", "Au", "Au", "Au", "Au", "Be", "Be", "Be", "Au", "Au", "Au", "Be", "Au", "Be", "Be", "Be", "Au", "Au", "Au", "Be", "Au"], "cartesian_positions_angstrom": [[8.98, 5.074, -13.594], [2.365, 2.447, -13.558], [4.734, 3.457, -13.483], [7.125, 4.017, -12.682], [1.629, 0.176, -12.665], [4.208, 1.408, -12.565], [3.168, 3.672, -11.164], [7.447, 4.845, -10.42], [5.148, 4.879, -10.395], [4.993, 2.495, -10.272], [7.588, 2.522, -10.29], [6.317, 0.37, -10.225], [6.275, 3.649, -9.859], [4.842, 0.883, -9.871], [1.476, 0.93, -9.846], [4.716, 0.9, -7.932], [1.574, 0.918, -7.921], [6.284, 3.648, -7.891], [3.148, 3.63, -8.029], [4.702, 2.725, -7.287], [7.875, 2.743, -7.283], [3.143, 0.013, -7.261], [6.292, -0.023, -7.272], [-0.001, -0.01, -5.382], [7.87, 2.73, -5.382], [6.29, 5.454, -5.373], [4.709, 2.725, -5.383], [4.72, 0.909, -4.809], [6.288, 3.632, -4.815], [1.569, 0.912, -4.811], [3.146, 3.63, -4.8], [4.718, 0.908, -2.846], [6.291, 3.632, -2.846], [1.573, 0.908, -2.846], [3.145, 3.632, -2.846], [0.0, 0.0, -2.178], [7.864, 2.724, -2.178], [6.291, 5.448, -2.178], [4.718, 2.724, -2.178], [0.0, 0.0, -0.286], [7.864, 2.724, -0.286], [6.291, 5.448, -0.286], [4.718, 2.724, -0.286], [4.718, 0.908, 0.286], [6.291, 3.632, 0.286], [1.573, 0.908, 0.286], [3.145, 3.632, 0.286], [4.718, 0.908, 2.252], [6.291, 3.632, 2.252], [1.573, 0.908, 2.252], [3.145, 3.632, 2.252], [0.0, 0.0, 2.919], [7.864, 2.724, 2.919], [6.291, 5.448, 2.919], [4.718, 2.724, 2.919], [0.001, -0.001, 4.815], [7.864, 2.722, 4.816], [6.293, 5.446, 4.816], [4.719, 2.724, 4.815], [4.72, 0.908, 5.385], [6.292, 3.631, 5.388], [1.575, 0.906, 5.384], [3.146, 3.63, 5.384], [1.579, 0.903, 7.349], [3.144, 3.628, 7.349], [4.721, 0.91, 7.349], [6.293, 3.629, 7.356], [0.003, -0.003, 8.004], [1.574, 2.716, 8.01], [3.153, -0.0, 8.011], [4.716, 2.725, 8.012], [0.004, -0.005, 9.895], [1.571, 2.709, 9.908], [3.163, -0.002, 9.909], [4.714, 2.73, 9.912], [3.13, 3.631, 10.484], [4.735, 0.916, 10.484], [1.583, 0.888, 10.481], [6.295, 3.629, 10.46], [3.076, 3.684, 12.093], [4.813, 0.929, 12.093], [1.558, 0.818, 12.089], [6.301, 3.63, 12.06], [4.707, 4.442, 13.613], [6.396, 1.847, 13.615], [7.794, 4.601, 13.635], [3.162, 1.807, 13.685], [2.596, 3.137, 15.609], [4.587, 1.607, 15.632], [2.287, 0.649, 15.627], [7.448, 4.839, 16.475], [4.678, 3.978, 16.43], [6.791, 2.032, 16.455], [3.16, 5.441, 15.38], [3.135, 1.808, 17.636], [5.774, 4.962, 18.419], [7.73, 3.395, 18.484], [5.378, 2.517, 18.44], [1.003, 1.229, 19.346], [4.698, 0.26, 19.354], [3.706, 3.964, 19.316], [3.139, 1.839, 20.326], [6.263, 3.644, 20.534]]}}, {"contact_face": "(111)", "contact_strains_percent": [-5.1, -5.1], "area_angstrom2": 34.3, "formula": "Al16Au16Be21Ga16N35", "electron_barrier_eV": 2.12, "hole_barrier_eV": 2.07, "interface_energy_J_per_m2": -0.34, "rough_electron_barrier_at_the_opposite_face_eV": 1.64, "k_mesh": [6, 6, 1], "largest_force_eV_per_angstrom": 0.092, "relaxation_settled": true, "thickest_mixed_layer_angstrom": 0.0, "contact_atoms": 37, "contact_atoms_over_3.6_angstrom_from_the_semiconductors": 20, "structure_from_the_learned_potential": {"lattice_angstrom": [[6.291, 0.0, 0.0], [3.145, 5.448, 0.0], [3.209, 1.793, 34.95]], "species": ["Be", "Be", "Be", "Au", "Au", "Au", "Au", "Be", "Be", "Be", "Be", "N", "N", "N", "Be", "Ga", "N", "Ga", "Ga", "Ga", "N", "N", "N", "Al", "Al", "Al", "Al", "N", "N", "N", "N", "Ga", "Ga", "Ga", "Ga", "N", "N", "N", "N", "Al", "Al", "Al", "Al", "N", "N", "N", "N", "Ga", "Ga", "Ga", "Ga", "N", "N", "N", "N", "Al", "Al", "Al", "Al", "N", "N", "N", "N", "Ga", "Ga", "Ga", "Ga", "N", "N", "N", "N", "Al", "Al", "Al", "Al", "N", "N", "N", "N", "Be", "Be", "Be", "Be", "Au", "Au", "Au", "Au", "Be", "Be", "Be", "Be", "Au", "Au", "Au", "Be", "Au", "Be", "Be", "Be", "Au", "Au", "Au", "Be", "Au"], "cartesian_positions_angstrom": [[3.988, 4.878, -13.598], [3.648, 2.275, -13.584], [7.855, 3.855, -13.574], [5.242, 0.512, -12.695], [5.532, 3.366, -12.695], [1.569, 1.694, -12.676], [3.128, 3.667, -11.23], [4.993, 2.446, -10.365], [7.482, 4.828, -10.323], [5.104, 4.808, -10.341], [6.279, 0.385, -10.302], [6.304, 3.654, -9.89], [1.47, 0.862, -9.882], [4.807, 0.89, -9.86], [7.572, 2.45, -10.321], [4.717, 0.907, -7.914], [1.586, 2.724, -7.299], [1.574, 0.896, -7.926], [6.293, 3.644, -7.882], [3.145, 3.633, -7.983], [4.705, 2.734, -7.296], [3.145, 0.009, -7.268], [6.29, -0.024, -7.277], [0.001, -0.008, -5.372], [7.872, 2.724, -5.374], [6.293, 5.452, -5.368], [4.713, 2.726, -5.374], [4.722, 0.91, -4.821], [6.292, 3.629, -4.828], [1.571, 0.908, -4.82], [3.146, 3.628, -4.813], [4.718, 0.908, -2.846], [6.291, 3.632, -2.846], [1.573, 0.908, -2.846], [3.145, 3.632, -2.846], [0.0, 0.0, -2.178], [7.864, 2.724, -2.178], [6.291, 5.448, -2.178], [4.718, 2.724, -2.178], [0.0, 0.0, -0.286], [7.864, 2.724, -0.286], [6.291, 5.448, -0.286], [4.718, 2.724, -0.286], [4.718, 0.908, 0.286], [6.291, 3.632, 0.286], [1.573, 0.908, 0.286], [3.145, 3.632, 0.286], [4.718, 0.908, 2.252], [6.291, 3.632, 2.252], [1.573, 0.908, 2.252], [3.145, 3.632, 2.252], [0.0, 0.0, 2.919], [7.864, 2.724, 2.919], [6.291, 5.448, 2.919], [4.718, 2.724, 2.919], [0.0, -0.0, 4.807], [7.866, 2.724, 4.807], [6.292, 5.449, 4.804], [4.719, 2.726, 4.807], [4.716, 0.909, 5.391], [6.293, 3.633, 5.391], [1.573, 0.905, 5.392], [3.146, 3.632, 5.396], [6.299, 3.635, 7.341], [4.713, 0.915, 7.341], [1.571, 0.902, 7.342], [3.146, 3.634, 7.351], [1.573, 2.714, 8.022], [6.28, 0.007, 8.022], [4.728, 2.732, 8.022], [6.291, 5.449, 8.036], [4.742, 2.746, 9.899], [1.579, 2.697, 9.9], [6.264, 0.012, 9.9], [3.147, 0.003, 9.92], [3.146, 3.634, 10.427], [4.701, 0.944, 10.513], [6.33, 3.632, 10.513], [1.553, 0.877, 10.512], [3.146, 3.634, 11.997], [6.459, 3.636, 12.125], [4.631, 1.056, 12.126], [1.492, 0.763, 12.125], [6.288, 5.446, 13.646], [9.166, 5.293, 13.609], [4.712, 3.037, 13.608], [1.844, 2.572, 13.608], [6.29, 1.82, 14.754], [7.902, 3.89, 15.669], [4.124, 4.858, 15.68], [3.702, 2.196, 15.683], [5.247, 0.55, 16.467], [1.628, 1.573, 16.465], [5.704, 3.376, 16.459], [3.142, 0.016, 17.316], [3.145, 3.649, 17.657], [4.796, 2.017, 18.446], [7.193, 3.024, 18.442], [0.584, 0.446, 18.446], [5.3, 4.198, 19.371], [7.885, 5.238, 19.373], [2.538, 1.512, 19.374], [3.155, 3.646, 20.364], [6.278, 1.837, 20.526]]}, "structure_relaxed_in_r2scan": {"lattice_angstrom": [[6.291, 0.0, 0.0], [3.145, 5.448, 0.0], [3.264, 1.829, 34.962]], "species": ["Be", "Be", "Be", "Au", "Au", "Au", "Au", "Be", "Be", "Be", "Be", "N", "N", "N", "Be", "Ga", "N", "Ga", "Ga", "Ga", "N", "N", "N", "Al", "Al", "Al", "Al", "N", "N", "N", "N", "Ga", "Ga", "Ga", "Ga", "N", "N", "N", "N", "Al", "Al", "Al", "Al", "N", "N", "N", "N", "Ga", "Ga", "Ga", "Ga", "N", "N", "N", "N", "Al", "Al", "Al", "Al", "N", "N", "N", "N", "Ga", "Ga", "Ga", "Ga", "N", "N", "N", "N", "Al", "Al", "Al", "Al", "N", "N", "N", "N", "Be", "Be", "Be", "Be", "Au", "Au", "Au", "Au", "Be", "Be", "Be", "Be", "Au", "Au", "Au", "Be", "Au", "Be", "Be", "Be", "Au", "Au", "Au", "Be", "Au"], "cartesian_positions_angstrom": [[3.959, 4.902, -13.62], [3.623, 2.231, -13.611], [7.807, 3.834, -13.528], [5.225, 0.47, -12.68], [5.443, 3.332, -12.686], [1.537, 1.712, -12.677], [3.12, 3.665, -11.177], [5.008, 2.473, -10.361], [7.486, 4.854, -10.336], [5.109, 4.8, -10.36], [6.273, 0.414, -10.324], [6.314, 3.67, -9.866], [1.467, 0.858, -9.878], [4.816, 0.909, -9.834], [7.564, 2.466, -10.332], [4.722, 0.917, -7.918], [1.59, 2.723, -7.293], [1.574, 0.897, -7.944], [6.3, 3.651, -7.893], [3.146, 3.631, -8.028], [4.71, 2.744, -7.284], [3.148, 0.015, -7.256], [6.293, -0.024, -7.269], [0.002, -0.01, -5.382], [7.873, 2.724, -5.387], [6.292, 5.454, -5.373], [4.713, 2.731, -5.383], [4.723, 0.912, -4.808], [6.294, 3.631, -4.814], [1.571, 0.91, -4.806], [3.146, 3.629, -4.798], [4.718, 0.908, -2.846], [6.291, 3.632, -2.846], [1.573, 0.908, -2.846], [3.145, 3.632, -2.846], [0.0, 0.0, -2.178], [7.864, 2.724, -2.178], [6.291, 5.448, -2.178], [4.718, 2.724, -2.178], [0.0, 0.0, -0.286], [7.864, 2.724, -0.286], [6.291, 5.448, -0.286], [4.718, 2.724, -0.286], [4.718, 0.908, 0.286], [6.291, 3.632, 0.286], [1.573, 0.908, 0.286], [3.145, 3.632, 0.286], [4.718, 0.908, 2.252], [6.291, 3.632, 2.252], [1.573, 0.908, 2.252], [3.145, 3.632, 2.252], [0.0, 0.0, 2.919], [7.864, 2.724, 2.919], [6.291, 5.448, 2.919], [4.718, 2.724, 2.919], [-0.001, 0.0, 4.817], [7.866, 2.724, 4.817], [6.292, 5.449, 4.812], [4.72, 2.727, 4.817], [4.716, 0.911, 5.384], [6.295, 3.636, 5.384], [1.574, 0.906, 5.384], [3.146, 3.633, 5.386], [6.303, 3.64, 7.349], [4.712, 0.917, 7.349], [1.574, 0.9, 7.349], [3.148, 3.634, 7.356], [1.576, 2.712, 8.0], [6.28, 0.008, 8.001], [4.732, 2.735, 7.999], [6.293, 5.452, 8.031], [4.748, 2.751, 9.892], [1.582, 2.694, 9.893], [6.261, 0.012, 9.895], [3.149, 0.006, 9.944], [3.148, 3.633, 10.392], [4.71, 0.957, 10.492], [6.339, 3.629, 10.487], [1.544, 0.878, 10.493], [3.152, 3.62, 11.962], [6.462, 3.567, 12.1], [4.713, 1.116, 12.106], [1.412, 0.796, 12.107], [6.292, 5.475, 13.503], [9.085, 5.231, 13.623], [4.724, 3.137, 13.618], [1.894, 2.538, 13.631], [6.269, 1.794, 14.652], [7.98, 3.841, 15.712], [4.039, 4.799, 15.69], [3.681, 2.286, 15.676], [5.205, 0.559, 16.434], [1.635, 1.513, 16.413], [5.722, 3.375, 16.417], [3.138, -0.022, 17.359], [3.136, 3.641, 17.696], [4.835, 2.015, 18.437], [7.162, 3.009, 18.4], [0.575, 0.486, 18.386], [5.278, 4.214, 19.388], [7.883, 5.227, 19.401], [2.549, 1.51, 19.391], [3.137, 3.653, 20.371], [6.296, 1.839, 20.551]]}}], "notes_on_the_results": {"notes": ["in cells 1 and 2 the two interfaces together hold much more N than the semiconductor's formula gives, as the search could add and remove atoms; a real contact with less N to draw on could have another barrier", "a negative interface energy may mean that the two crystals gain by reacting, or may come from where a free chemical potential was put in its range. The barrier is that of the arrangements found, and another search could give a different one", "the search could add or remove atoms at the chemical potentials given, as if from a reservoir, and the interface energy includes what that gained; had the two crystals been their only source, with pure elements left over or the alloy's proportions shifted, the same cells would give 0.11 J/m², or less if those elements reacted in turn"]}, "run_times": ["structure search with the learned potential PET-MAD, 2 runs (103 to 104 atoms): 721 to 1,042 s each on 16 vCPUs (AMD EPYC).", "r²SCAN relaxation in our DFT code, 2 runs (103 to 104 atoms): 248 to 322 s each on 16 vCPUs (AMD EPYC).", "r²SCAN single point in our DFT code (103 atoms): 424 s on 16 vCPUs (Intel Xeon).", "r²SCAN single point in our DFT code (104 atoms): 156 s on 16 vCPUs (AMD EPYC)."]}